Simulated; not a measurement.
{"formula": "AgPdF6", "space_group": "Cc", "property": "electric field gradients and quadrupole couplings", "method": {"name": "r²SCAN", "program": "dft", "known_error": "In our tests on 74 crystals, none a known magnet or with a U, 83 quadrupole couplings lay typically 10% from the measured ones, but small ones can be far off, and in four salts with nearly degenerate d orbitals Fe's Mössbauer splittings were mostly 1.6 to 3 times too large."}, "notes": ["The gradients are for atoms at rest. Vzz is the tensor's principal value of largest size. A site's number counts its element's sites in the structure's order.", "The gradients are those of the magnetic state, whose order, uneven filling of the orbitals or slight distortion can give a site a gradient or an asymmetry that the structure's symmetry forbids. Where it makes a site's atoms differ, the largest is given.", "The remaining notes are on the crystal's structure and ground state.", "r²SCAN can choose the wrong magnetic order, or give one to a crystal that really has none."], "caution": "The crystal's structure or ground state is in some doubt; see the notes after the results.", "values": {"sites": {"Ag": {"Vzz_1e21_V_per_m2": -19.4, "asymmetry": 0.58, "Vzz_axis": "at 90° to its shortest bond (to F)"}, "Pd": {"Vzz_1e21_V_per_m2": null}, "F1": {"Vzz_1e21_V_per_m2": 22.3, "asymmetry": 0.34}, "F2": {"Vzz_1e21_V_per_m2": 18.9, "asymmetry": 0.6}, "F3": {"Vzz_1e21_V_per_m2": 25.9, "asymmetry": 0.12}, "F4": {"Vzz_1e21_V_per_m2": 19.8, "asymmetry": 0.53}, "F5": {"Vzz_1e21_V_per_m2": 25.8, "asymmetry": 0.11}, "F6": {"Vzz_1e21_V_per_m2": 21.2, "asymmetry": 0.43}}}, "structure": {"cell": {"a": 4.99, "b": 8.648, "c": 9.748, "beta": 91.53}, "sites": [["Ag", "4a", 0, 0.1644, 0], ["Pd", "4a", 0.0135, 0.4749, 0.7493], ["F", "4a", 0.1587, 0.3635, 0.3655], ["F", "4a", 0.1859, 0.3195, 0.8665], ["F", "4a", 0.2114, 0.0308, 0.3622], ["F", "4a", 0.3293, 0.49, 0.6359], ["F", "4a", 0.3522, 0.1274, 0.6348], ["F", "4a", 0.362, 0.1817, 0.1306]], "relaxed_in": "r²SCAN", "starting_structure": "a calculated one from the Alexandria database"}, "ground_state": {"method": "r²SCAN", "program": "dft", "energy_above_hull_meV_per_atom": 0, "magnetic_order": "ferromagnetic"}, "notes_on_the_results": {"notes": ["In 10²¹ V/m², Vzz comes out as +1.41 (asymmetry 0.41) at Pd. That isn't given as a value, since it's what is left of large parts that cancel, on which our codes have disagreed.", "By Löwdin's projections, Ag's d orbitals hold 9.31 electrons, and dxy + dx²−y² − (dxz + dyz)/2 − dz² is −0.52, with z along the axis of Vzz. These counts move charge from anions to cations, so they compare only between sites with like neighbours, and to about 0.03 electron. A positive imbalance makes Vzz more positive, but uneven p orbitals, which aren't counted, often outweigh it.", "The remaining notes are on the crystal's structure and ground state.", "The crystal's relaxation began in space group P-31c with 16 atoms in the primitive cell, and didn't keep that symmetry.", "Without a U, the gap in r²SCAN of a compound with moments on an open d shell can be several times too narrow."]}, "run_times": {"this_property": ["r²SCAN single point with electric field gradients (32 atoms, 96 k-points, spin-polarised): 96 s on 16 vCPUs (AMD EPYC).", "r²SCAN single point (32 atoms, 96 k-points, spin-polarised): 2.3 min on 16 vCPUs (AMD EPYC).", "Together these used 62 vCPU-minutes."]}}